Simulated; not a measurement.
{"formula": "In5Ga2Sn5", "space_group": "C2/m", "property": "electric field gradients and quadrupole couplings", "method": {"name": "r²SCAN", "program": "dft", "known_error": "In our tests on 74 crystals, 83 quadrupole couplings of various elements lay typically 10% from the measured ones, and within 25% four times in five, though small ones can be far off."}, "notes": ["The gradients are for atoms at rest. Vzz is the tensor's principal value of largest size. A coupling is the size of eQVzz/h, for the isotope's tabulated quadrupole moment Q (Stone, IAEA, INDC(NDS)-0833, 2021). A site's number counts its element's sites in the structure's order.", "Spin–orbit coupling is left out, which can move the gradients at and beside In and Sn. In our tests it moved some heavy elements' by next to nothing, and Bi's in Bi₂Se₃ by over half.", "The remaining notes are on the crystal's structure and ground state.", "r²SCAN puts grey tin, the reference for Sn, about 0.1 eV per atom too far below white tin, the metal (against the real difference in Mehl et al., arXiv:2010.07168). So a metal's formation energy can be about 0.1 eV too high for each Sn atom, as our fit to measured intermetallics also finds, with a wide scatter. That changes its energy above the hull only where elemental Sn is a competing phase."], "caution": "Some of these results are doubtful; see the notes after them.", "values": {"sites": {"In1": {"Vzz_1e21_V_per_m2": 6.55, "asymmetry": 0.41, "isotope": "115In", "quadrupole_coupling_size_MHz": 122, "highest_NQR_line_MHz": 20.1}, "In2": {"Vzz_1e21_V_per_m2": -2.38, "asymmetry": 0.84, "isotope": "115In", "quadrupole_coupling_size_MHz": 44.4, "highest_NQR_line_MHz": 6.95}, "In3": {"Vzz_1e21_V_per_m2": -2.84, "asymmetry": 0.08, "isotope": "115In", "quadrupole_coupling_size_MHz": 53.0, "highest_NQR_line_MHz": 8.83}, "Ga": {"Vzz_1e21_V_per_m2": 2.38, "asymmetry": 0.04, "Vzz_axis": "along a", "isotope": "69Ga", "quadrupole_coupling_size_MHz": 9.83, "highest_NQR_line_MHz": 4.92}, "Sn1": {"Vzz_1e21_V_per_m2": 1.81, "asymmetry": 0.33}, "Sn2": {"Vzz_1e21_V_per_m2": 5.64, "asymmetry": 0.64}, "Sn3": {"Vzz_1e21_V_per_m2": 3.27, "asymmetry": 0.03}}}, "structure": {"cell": {"a": 15.052, "b": 4.086, "c": 10.778, "beta": 111.96}, "sites": [["In", "2a", 0, 0, 0], ["In", "4i", 0.0731, 0, 0.7579], ["In", "4i", 0.1733, 0, 0.5373], ["Ga", "4i", 0.3506, 0, 0.0082], ["Sn", "2d", 0, 0.5, 0.5], ["Sn", "4i", 0.2446, 0, 0.1918], ["Sn", "4i", 0.3918, 0, 0.7158]], "relaxed_in": "r²SCAN", "starting_structure": "a calculated one from the Alexandria database"}, "ground_state": {"method": "r²SCAN", "program": "dft", "energy_above_hull_meV_per_atom": 128, "magnetic_order": "none"}, "notes_on_the_results": {"notes": ["At Ga, a coarser mesh of k-points changes the gradient by 12%.", "By Löwdin's projections, Ga's p orbital along the axis of Vzz holds 0.58 electrons, and the two across it 0.63 each on average. These counts move charge from anions to cations, so they compare only between sites with like neighbours, and to about 0.03 electron. In our tests an imbalance of under 0.2 electron followed the gradient poorly.", "At In1, In2, In3, Sn1, Sn2 and Sn3, a coarser mesh of k-points may change the gradient by up to a quarter, or by 0.04 × 10²¹ V/m² where it is small.", "Where the asymmetry is near 1, Vzz's sign and axis say little.", "The remaining notes are on the crystal's structure and ground state.", "The crystal's relaxation moved far from the starting structure.", "Started from a learned potential's guess instead, DFT relaxes the crystal into another form, with space group C2/m and 26.35 Å³ per atom, which is 25 meV per atom lower, and which the energy above the hull doesn't count."]}, "run_times": {"this_property": ["r²SCAN single point with electric field gradients, 2 runs (12 atoms): 14 s (288 k-points) and 29 s (756 k-points) on 16 vCPUs (AMD EPYC).", "r²SCAN single point (12 atoms, 288 k-points): 54 s on 16 vCPUs (AMD EPYC).", "Together these used 26 vCPU-minutes."]}}